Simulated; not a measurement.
{"material": "amorphous Ge₀.₈Ti₀.₂O₂ on Si", "family": "amorphous insulators on silicon, germanium and other cubic channels", "design": {"channel": "Si", "host": "Ge", "guest": "Ti", "share": 0.2, "nitrogen": 0}, "what": "one cell of amorphous Ge₀.₈Ti₀.₂O₂", "formula": "Ti7Ge28O70", "method": "Quenched from the melt with the learned potential PET-MAD, which also gave the vibrations, and relaxed with its cell in r²SCAN (our DFT code). The gap with vibrations is from one snapshot, so its difference from the gap at rest is noisy. A gap is at Γ. It passes over one filled level for every 20 anions, and up to as many empty ones that are spread over fewer than ten atoms. The optical permittivity is from r²SCAN in VASP.", "check_against_measurements": {"summary": "This method failed its check, against internal photoemission from one group on 12 channels and photoemission from seven groups on silicon. Between channels, a change in the insulator's conduction edge over the channel's valence edge was 0.68 eV off (root mean square), where 0.5 was allowed and predicting no change gives 0.70. A change of insulator was 0.69 eV off for electrons, against 0.64, and 0.87 for holes, against 0.92. Without silica, both were about twice as far off as predicting no change. Against internal photoemission, the conduction edges of insulators other than silica lay 0.5 eV too low on silicon, on average, and 0.5 eV too high on germanium. Barriers for holes were 0.7 eV too high on average, and Al₂O₃'s and HfO₂'s on silicon 0.9 to 2.3 eV too high. Nine of the alloy channels weren't compared, SiGe among them. The channel's gap, which the barrier for electrons subtracts, is unchecked, as are the density, the permittivity and the bonds.", "properties": {}}, "caveats": ["By our own rule, a cell is partly crystallised if its cations' strongest Bragg peak is over half a perfect crystal's. Glassy ones have 0.15 to 0.4 of it, and some lie between.", "The hybrid's gaps of these glasses can miss those of real films by about 2 eV either way. Silica's is 9.9 eV against a measured 8.9 (Afanas'ev and Stesmans, 2000)."], "quench_ps": 14.4, "partly_crystallised": false, "density_g_cm3": 3.262, "optical_permittivity_zz": 2.675, "gap_ev": {"r2scan": 3.842, "hse06": 4.997, "dielectric_dependent_pbe0": 7.041, "dielectric_dependent_pbe0_with_vibrations": 6.557}, "cations": {"Ge": {"anions_around": 4.0, "median_bond_angstrom": 1.744}, "Ti": {"anions_around": 4.714, "median_bond_angstrom": 1.858}}, "largest_force_left_ev_angstrom": 0.031, "structure_from_learned_potential": {"lattice_angstrom": [[12.125, 0.0, 0.0], [0.0, 12.125, 0.0], [0.0, 0.0, 12.125]], "sites_fractional": [["O", 0.5999, 0.4237, 0.8601], ["Ge", 0.2016, 0.8087, 0.4148], ["Ge", 0.7684, 0.683, 0.2867], ["O", 0.0905, 0.4131, 0.9095], ["Ge", 0.9751, 0.3316, 0.9092], ["Ge", 0.918, 0.1746, 0.704], ["O", 0.9532, 0.0837, 0.1888], ["O", 0.5941, 0.1228, 0.4424], ["O", 0.5425, 0.6271, 0.753], ["O", 0.9223, 0.2957, 0.7786], ["O", 0.0006, 0.604, 0.8281], ["O", 0.3837, 0.4109, 0.6374], ["O", 0.1301, 0.0838, 0.357], ["Ti", 0.3082, 0.1944, 0.8709], ["O", 0.3583, 0.1486, 0.4058], ["Ti", 0.2699, 0.0749, 0.3136], ["Ge", 0.1916, 0.951, 0.9317], ["Ge", 0.883, 0.5555, 0.8887], ["Ge", 0.7243, 0.6988, 0.0373], ["Ge", 0.9123, 0.3081, 0.4737], ["O", 0.9483, 0.2054, 0.5673], ["O", 0.4127, 0.6679, 0.5714], ["O", 0.2917, 0.9153, 0.3573], ["O", 0.6285, 0.428, 0.2643], ["O", 0.4305, 0.5418, 0.3016], ["Ge", 0.9774, 0.6532, 0.1266], ["Ge", 0.218, 0.713, 0.0449], ["O", 0.2241, 0.7994, 0.5543], ["O", 0.9716, 0.25, 0.3513], ["Ti", 0.2633, 0.6618, 0.6079], ["O", 0.623, 0.6297, 0.9663], ["O", 0.0676, 0.8488, 0.3876], ["O", 0.0071, 0.0858, 0.7753], ["O", 0.6616, 0.2019, 0.8367], ["O", 0.4635, 0.7677, 0.2995], ["Ge", 0.0101, 0.9426, 0.7503], ["O", 0.7084, 0.793, 0.3568], ["Ge", 0.6749, 0.0825, 0.7589], ["Ge", 0.9924, 0.1078, 0.3244], ["O", 0.4431, 0.2483, 0.8402], ["O", 0.683, 0.9676, 0.8445], ["O", 0.0236, 0.935, 0.6081], ["O", 0.0824, 0.7448, 0.0959], ["Ge", 0.1124, 0.4551, 0.4753], ["Ge", 0.9768, 0.0894, 0.047], ["O", 0.7704, 0.571, 0.3745], ["O", 0.2595, 0.8429, 0.9974], ["O", 0.094, 0.0114, 0.021], ["O", 0.6545, 0.7284, 0.584], ["Ge", 0.8036, 0.927, 0.9107], ["O", 0.3252, 0.6743, 0.1318], ["O", 0.7973, 0.0987, 0.6857], ["O", 0.1704, 0.4453, 0.7184], ["O", 0.7717, 0.5862, 0.8035], ["O", 0.7162, 0.946, 0.5345], ["Ge", 0.9689, 0.9016, 0.4798], ["O", 0.4929, 0.9123, 0.4887], ["Ge", 0.5663, 0.3011, 0.7927], ["Ge", 0.546, 0.6368, 0.6085], ["O", 0.4659, 0.0131, 0.2752], ["O", 0.4764, 0.3465, 0.4295], ["O", 0.0983, 0.4689, 0.3326], ["Ge", 0.7342, 0.8086, 0.4981], ["O", 0.2648, 0.2665, 0.9927], ["O", 0.351, 0.3701, 0.195], ["O", 0.5862, 0.5111, 0.5511], ["O", 0.752, 0.8351, 0.0093], ["O", 0.9018, 0.7108, 0.2337], ["O", 0.2227, 0.6485, 0.7444], ["O", 0.1201, 0.3068, 0.1692], ["Ge", 0.4417, 0.8955, 0.3551], ["Ti", 0.4801, 0.3933, 0.2836], ["Ge", 0.6331, 0.5609, 0.8397], ["O", 0.8701, 0.4128, 0.2395], ["O", 0.1272, 0.8931, 0.8153], ["O", 0.5182, 0.2406, 0.2445], ["O", 0.1854, 0.337, 0.5141], ["O", 0.9797, 0.2264, 0.0057], ["O", 0.8653, 0.643, 0.0153], ["O", 0.8582, 0.0362, 0.9847], ["O", 0.6848, 0.6711, 0.1702], ["O", 0.9163, 0.0168, 0.4084], ["O", 0.8691, 0.4261, 0.9472], ["Ge", 0.4926, 0.1464, 0.3429], ["Ge", 0.259, 0.28, 0.1357], ["Ge", 0.5893, 0.0124, 0.5339], ["Ti", 0.2471, 0.3455, 0.6519], ["O", 0.1755, 0.5725, 0.5247], ["O", 0.2762, 0.1413, 0.1843], ["O", 0.7752, 0.3409, 0.4397], ["O", 0.9733, 0.4324, 0.5131], ["O", 0.8773, 0.7931, 0.5073], ["O", 0.2415, 0.6935, 0.3399], ["Ge", 0.365, 0.6619, 0.2687], ["Ge", 0.7564, 0.4328, 0.3263], ["O", 0.5647, 0.0564, 0.6685], ["O", 0.0296, 0.5224, 0.1251], ["Ge", 0.5046, 0.3922, 0.5619], ["O", 0.5812, 0.3038, 0.6486], ["Ti", 0.0229, 0.4063, 0.2238], ["Ti", 0.1404, 0.5432, 0.836], ["O", 0.2074, 0.6024, 0.9571], ["O", 0.2356, 0.2267, 0.7455], ["O", 0.2909, 0.0467, 0.8955], ["O", 0.8961, 0.8747, 0.8119]]}, "structure_after_r2scan": {"lattice_angstrom": [[12.049, -0.305, -0.062], [-0.305, 12.115, 0.248], [-0.062, 0.248, 12.179]], "sites_fractional": [["O", 0.6213, 0.4099, 0.8655], ["Ge", 0.1941, 0.7957, 0.4102], ["Ge", 0.7757, 0.6815, 0.2864], ["O", 0.1005, 0.4162, 0.857], ["Ge", 0.989, 0.3273, 0.8888], ["Ge", 0.9088, 0.1702, 0.6981], ["O", 0.9475, 0.0951, 0.1773], ["O", 0.5788, 0.1311, 0.4565], ["O", 0.5515, 0.6092, 0.7534], ["O", 0.9118, 0.2899, 0.7708], ["O", 0.0131, 0.6175, 0.8493], ["O", 0.3945, 0.3766, 0.6274], ["O", 0.1209, 0.0883, 0.3521], ["Ti", 0.3054, 0.2133, 0.8831], ["O", 0.3484, 0.1468, 0.3998], ["Ti", 0.259, 0.0723, 0.3091], ["Ge", 0.1897, 0.9563, 0.9385], ["Ge", 0.8964, 0.5486, 0.8985], ["Ge", 0.7354, 0.69, 0.0376], ["Ge", 0.8922, 0.3005, 0.4621], ["O", 0.9212, 0.1964, 0.5572], ["O", 0.3997, 0.6458, 0.5868], ["O", 0.2798, 0.9112, 0.3449], ["O", 0.6247, 0.4386, 0.2457], ["O", 0.4291, 0.5435, 0.3114], ["Ge", 0.9854, 0.6456, 0.1304], ["Ge", 0.2281, 0.717, 0.0471], ["O", 0.2389, 0.7928, 0.5432], ["O", 0.9587, 0.2478, 0.3443], ["Ti", 0.2492, 0.6566, 0.6207], ["O", 0.6336, 0.6214, 0.9633], ["O", 0.059, 0.8358, 0.3915], ["O", 0.0137, 0.092, 0.7558], ["O", 0.6533, 0.1822, 0.8438], ["O", 0.4579, 0.7706, 0.3167], ["Ge", 0.0172, 0.9486, 0.7421], ["O", 0.7235, 0.7922, 0.3516], ["Ge", 0.6661, 0.0654, 0.768], ["Ge", 0.9833, 0.1081, 0.3154], ["O", 0.4432, 0.2554, 0.8382], ["O", 0.6801, 0.9486, 0.8543], ["O", 0.0383, 0.9346, 0.602], ["O", 0.0912, 0.7409, 0.0922], ["Ge", 0.0899, 0.4657, 0.4846], ["Ge", 0.9833, 0.0889, 0.0386], ["O", 0.7695, 0.5649, 0.3732], ["O", 0.2665, 0.8503, 0.9964], ["O", 0.0873, 0.9948, 0.0303], ["O", 0.6333, 0.7363, 0.575], ["Ge", 0.8126, 0.9236, 0.9057], ["O", 0.3352, 0.6823, 0.1365], ["O", 0.7907, 0.082, 0.6974], ["O", 0.2407, 0.506, 0.7147], ["O", 0.7871, 0.579, 0.8093], ["O", 0.7023, 0.9504, 0.5139], ["Ge", 0.9698, 0.8986, 0.4811], ["O", 0.4684, 0.9162, 0.4966], ["Ge", 0.5761, 0.2927, 0.7957], ["Ge", 0.5383, 0.6278, 0.6102], ["O", 0.4677, 0.018, 0.2807], ["O", 0.492, 0.3412, 0.4274], ["O", 0.0979, 0.4596, 0.3419], ["Ge", 0.7271, 0.8128, 0.4932], ["O", 0.2725, 0.2933, 0.9988], ["O", 0.3431, 0.3754, 0.2068], ["O", 0.5862, 0.5121, 0.5486], ["O", 0.7854, 0.8239, 0.0106], ["O", 0.9128, 0.7025, 0.2346], ["O", 0.1973, 0.6947, 0.7479], ["O", 0.1143, 0.3041, 0.1724], ["Ge", 0.4301, 0.8991, 0.3597], ["Ti", 0.479, 0.3979, 0.2839], ["Ge", 0.6463, 0.5507, 0.8411], ["O", 0.8689, 0.4197, 0.236], ["O", 0.1329, 0.9085, 0.8159], ["O", 0.5122, 0.2472, 0.2437], ["O", 0.1636, 0.3592, 0.547], ["O", 0.0227, 0.2175, 0.9777], ["O", 0.8696, 0.6227, 0.0261], ["O", 0.8635, 0.0431, 0.968], ["O", 0.6901, 0.6714, 0.1701], ["O", 0.9129, 0.0066, 0.3995], ["O", 0.8927, 0.4125, 0.9493], ["Ge", 0.4873, 0.1513, 0.3461], ["Ge", 0.2542, 0.2852, 0.14], ["Ge", 0.5767, 0.009, 0.5375], ["Ti", 0.2523, 0.3678, 0.6674], ["O", 0.1337, 0.5921, 0.5328], ["O", 0.2698, 0.1431, 0.1788], ["O", 0.7562, 0.3291, 0.4216], ["O", 0.9487, 0.4269, 0.5058], ["O", 0.8673, 0.8002, 0.5267], ["O", 0.2312, 0.6849, 0.3339], ["Ge", 0.3629, 0.6613, 0.2763], ["Ge", 0.7503, 0.4334, 0.3147], ["O", 0.5579, 0.0374, 0.675], ["O", 0.0439, 0.5195, 0.1295], ["Ge", 0.5201, 0.3805, 0.5597], ["O", 0.6011, 0.3026, 0.653], ["Ti", 0.0224, 0.4016, 0.2297], ["Ti", 0.156, 0.5673, 0.8342], ["O", 0.2259, 0.608, 0.9587], ["O", 0.2232, 0.2529, 0.7651], ["O", 0.2834, 0.0667, 0.9134], ["O", 0.9001, 0.8787, 0.8043]]}, "run_times": ["r²SCAN and HSE06 on the channel's crystal in our DFT code (8 atoms): 26 s on 16 vCPUs (Intel Xeon).", "melt, quench and vibrations of the glass with PET-MAD, 6 runs (105 atoms): 831 to 1,770 s each on 4 vCPUs (Intel Xeon).", "r²SCAN relaxation of the glass in our DFT code, 6 runs (105 atoms): 227 to 705 s each on 16 vCPUs (Intel Xeon).", "levels of the glass in our DFT code, once with HSE06 and twice with dielectric-dependent PBE0, 6 runs (105 atoms): 500 to 830 s each on 16 vCPUs (AMD EPYC, Intel Xeon).", "melt and quench of the insulator on the channel with PET-MAD, 10 runs (224 atoms): 664 to 1,616 s each on 16 vCPUs (AMD EPYC, Intel Xeon).", "r²SCAN relaxation of the stack in our DFT code, 10 runs (224 atoms): 212 to 462 s each on 16 vCPUs (Intel Xeon)."]}